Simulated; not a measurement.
{"title": "Ligand swap with a co-reactant, on α-cristobalite SiO₂(101) with 4.9 single silanols per nm²: first TaF₅ monomer binds at O–H and loses F as HF; and in this step AlMe₃ monomer swaps Me for the grafted group's F", "sort": "ligand swap with a co-reactant", "process": "Steps of this sort occur in a co-reactant's half-cycle of atomic layer deposition. These molecules and this surface are one of many combinations that were calculated for comparison, and need not be a working process.", "equation": "O–TaF₄* + AlMe₃ → O–TaMeF₃* + AlMe₂F", "notation": "A star marks what is bound to the surface. The atoms before a grafted atom count the surface's hydrogens that its ligands have taken, and it may be bonded to more. Me is methyl. AlMe₃ arrives as a monomer. Such compounds can form dimers or chains, and the energies leave out what it takes to part those.", "surface": "α-cristobalite SiO₂(101) with 4.9 single silanols per nm², carrying the product of O–H* + TaF₅ → O–TaF₄* + HF. Its Ta atom is bonded to one O and one OH of the face's own", "molecules": ["TaF₅, tantalum pentafluoride", "AlMe₃, trimethylaluminium (TMA)"], "series": [{"series": "on α-cristobalite SiO₂(101) with 4.9 single silanols per nm²: first TaL₅ binds at O–H and loses L as HL; and in this step AlMe₃ monomer swaps Me for the grafted group's L", "what_changes": "the ligand L", "here": "F"}], "method": {"slab": "The slab was cut from the bulk crystal, with two sheets of tetrahedra. Its lowest layers are held at the bulk's places, and their cut bonds are capped with H. Its top was annealed with the learned potential PET-MAD-S 1.6, and r²SCAN+rVV10 then chose among several forms. The cell has r²SCAN+rVV10's own lattice constants. For this record DFT relaxed all but the 40 held atoms of the slab's 116 (TaSi₃₂H₁₅O₆₄F₄), in a periodic cell of 12.86 by 12.86 Å at 99° (1.63 nm²) that is 27.5 Å high. Any DFT that went into making the slab beforehand, as for its lattice constants, was done in our DFT code, another plane-wave PAW code.", "dft": "Plane-wave PAW DFT in VASP 6.6.1, with a cutoff of 500 eV, the Γ point alone, Gaussian smearing of 0.01 eV and a dipole correction. Each gas is one molecule in a box, at the same cutoff. The PAW datasets are VASP's Al, C_GW_new, F_GW_new, H_GW, O_GW_new, Si and Ta_sv_GW, whose projectors are applied in real space on slabs. Structures were converged on r²SCAN+rVV10's own forces, to 0.03 eV/Å unless a doubt says otherwise, by our optimiser, in which a learned potential only chooses the next point, or for some of this step's minima by a preconditioned L-BFGS on DFT's forces alone. Each energy is then a single point from a fresh start, with its total moment held at a whole number. Where a closed shell on a slab had orbitals that polarise easily, or a narrow gap, a start with opposed moments was tried too, and a triplet if that won, if the gap was narrow or, in r²SCAN+rVV10, if one atom had filled and empty levels close together. A molecule with a small gap was tried at other total moments. Other methods began from r²SCAN+rVV10's moments, and on a slab kept an open shell's total. The lowest state is given, and that search can miss a lower one. The values in HSE06-D3(BJ), rev-vdW-DF2 and RPBE are such single points on r²SCAN+rVV10's structures, and not those methods' own minima or saddles. RPBE has no dispersion term, so can put a state that dispersion binds, as it does a large adsorbed molecule, far too high. Short launches in RPBE start each run, seed its spins, and print the charges of r²SCAN+rVV10's orbitals, which they then hold still. Their energies and forces, of which VASP can warn, aren't used.", "search": "Paths were searched with the potential PET-MAD (PET-MAD-S 1.6, learned from r²SCAN without spin), with D3(BJ) added. From 4 choices of reacting atoms it relaxed 224 poses with the bonds half made, tried to climb from 32 of them to saddles, and drove the bonds from 20 other starts, and found 15 paths, repeats included. A second learned potential made 168 further searches for saddles and relaxed 200 poses of the adsorbed gas. 5 of the lowest paths were then tried in DFT. The record gives one that runs downhill from the gas if there is one, and otherwise the lowest, preferring those without side reactions. Each saddle has a negative curvature in DFT, and was followed down on both sides. A lower path, or another reaction altogether, may exist. Any barrier between the gas and the path's start wasn't searched for in DFT. For the adsorbed gas, DFT also began from a like step's form, with this step's elements put in and relaxed on a learned potential."}, "known_errors": ["This sort of step hasn't been checked against measurements. Where 17 of our saddles' energies from the gas were set against experiments, mostly for small molecules on silicon and metals, r²SCAN+rVV10 was off by 0.38 eV on average (70% of their mean size), and too low in 16. On the same structures the error was 0.30 eV (55%) in rev-vdW-DF2, 0.28 eV (51%) in RPBE. These checks, and any counts of repeated searches, are from calculations in our DFT code, another code. On our DFT code's structures for 81 cases, VASP's barriers and energies differed from that code's by a mean 0.016 eV in r²SCAN+rVV10 (1.4% of their mean size), by 0.009 eV or less in HSE06-D3(BJ) and RPBE (under 1%), and by 0.031 eV in rev-vdW-DF2 (3%). In the 38 quickest of 64 cases that were repeated whole, r²SCAN+rVV10's values differed by a median 0.013 eV (1%). But three of those searches ended with another path or site, and had values up to fourfold, or 1.5 eV, apart.", "In 97 random steps of this kind, searched with one potential, a second search with twice the tries found a path more than 0.1 eV lower, or one with no barrier, in 16, where barriers averaged 0.9 eV. Three slower ones hadn't ended, and neither search can find a mechanism that wasn't among its routes.", "In our DFT code, a finer k-mesh moved barriers and reaction energies by under 0.01 eV on average (under 1%), and by 0.17 eV at most.", "Energies are electronic ones, extrapolated to no smearing, with no zero-point, thermal or entropy terms and no spin–orbit coupling. They hold for this slab and coverage, and the slab's size wasn't varied for this case."], "doubts": ["Some of these results are doubtful; see the notes after them."], "reacting_bonds": {"site_and_mechanism": "through a ring of four atoms", "bonds_to_form": ["Ta112–C118", "Al117–F114"], "bonds_to_break": ["C118–Al117"], "bonds_free_to_break_or_stay": ["Ta112–F114"]}, "outcome": "Two saddles were found on the path. The path's largest rise is from the adsorbed complex to the products apart.", "values": [{"quantity": "barrier", "definition": "The energy of saddle 1 less that of the adsorbed complex. It's the path's largest rise from a minimum to a later saddle. The path itself starts 0.27 eV above the latter, and no barrier between those two was calculated.", "eV": null}, {"quantity": "saddle's energy from the gas", "definition": "The energy of saddle 1 less that of the reactants apart. It's negative where the saddle lies below the gas's level.", "eV": null}, {"quantity": "reverse barrier", "definition": "The energy of saddle 1 less that of the path's end. It's the largest such rise on the way back from the path's end.", "eV": null}, {"quantity": "largest rise", "definition": "Each method's own largest rise from one state to a later one, between the reactants and the products, among the states that it calculated. In r²SCAN+rVV10 it's from the adsorbed complex to the products apart.", "eV": {"r²SCAN+rVV10": 0.88, "HSE06-D3(BJ)": 0.82, "rev-vdW-DF2": 0.75, "RPBE": 1.04}, "agreement": "The slab's 3 methods with dispersion span 0.13 eV, or 15% of r²SCAN+rVV10's value."}, {"quantity": "adsorption energy", "definition": "The energy of the adsorbed complex less that of the reactants apart. It's negative where the gas binds, before it reacts. Only places near the reacting sites were searched.", "eV": {"r²SCAN+rVV10": -1.03, "HSE06-D3(BJ)": -1.05, "rev-vdW-DF2": -0.89, "RPBE": -0.15}, "agreement": "The slab's 3 methods with dispersion agree on the sign, and span 0.16 eV, or 16% of r²SCAN+rVV10's value. RPBE, without dispersion, has the same sign as r²SCAN+rVV10."}, {"quantity": "reaction energy", "definition": "The energy of the products apart less that of the reactants apart. It's negative where the step releases energy. The surface after was relaxed from this path's end, and may not be in its lowest form.", "eV": {"r²SCAN+rVV10": -0.16, "HSE06-D3(BJ)": -0.22, "rev-vdW-DF2": -0.14, "RPBE": -0.13}, "agreement": "The slab's 3 methods with dispersion agree on the sign, and span 0.08 eV, or 50% of r²SCAN+rVV10's value. RPBE, without dispersion, has the same sign as r²SCAN+rVV10."}, {"quantity": "reaction energy to the lowest product found", "definition": "The same equation's energy, to the lowest product of a separate search over sites and conformers, which a learned potential proposed and DFT relaxed. No path to that product was calculated. This case's series take this value. Its route or site, before it relaxed: through a ring of four atoms. In it Ta112 is bonded to F116, F115, O98, F114, C118 and O104; C118 is bonded to H119, H121, H120 and Ta112.", "eV": {"r²SCAN+rVV10": -0.22, "HSE06-D3(BJ)": -0.26, "rev-vdW-DF2": -0.22, "RPBE": -0.2}, "agreement": "The slab's 3 methods with dispersion agree on the sign, and span 0.04 eV, or 18% of r²SCAN+rVV10's value. RPBE, without dispersion, has the same sign as r²SCAN+rVV10."}, {"quantity": "reaction energy before anything leaves", "definition": "The energy of the path's end less that of the reactants apart.", "eV": {"r²SCAN+rVV10": -0.96, "HSE06-D3(BJ)": -0.92, "rev-vdW-DF2": -0.81, "RPBE": 0.23}, "agreement": "The slab's 3 methods with dispersion agree on the sign, and span 0.15 eV, or 16% of r²SCAN+rVV10's value. RPBE, without dispersion, has the opposite sign to r²SCAN+rVV10."}, {"quantity": "desorption energy of what leaves", "definition": "The energy of the products apart less that of the path's end. It includes the surface's relaxation afterwards, and no barrier to it was searched for.", "eV": {"r²SCAN+rVV10": 0.8, "HSE06-D3(BJ)": 0.7, "rev-vdW-DF2": 0.66, "RPBE": -0.36}, "agreement": "The slab's 3 methods with dispersion agree on the sign, and span 0.14 eV, or 18% of r²SCAN+rVV10's value. RPBE, without dispersion, has the opposite sign to r²SCAN+rVV10."}], "notes": ["Where two minima follow each other on the path, the saddle between them wasn't located. They can differ in conformation or in bonding.", "No rate is given, since the barrier or the vibrations that were calculated don't support one.", "HSE06-D3(BJ)'s exact exchange is on VASP's coarser grid (PRECFOCK = Fast). "], "states": {"about": "All of these are r²SCAN+rVV10's, unless a key names another method. An atom's number is its place in the cell, and a bonded neighbour is any atom within about 1.3 times the sum of the covalent radii, which at a saddle can be a mere contact. Energies count from the surface before the step, with any arriving gas far away. An imaginary wavenumber is from DFT's curvature along a direction that the optimiser's model gave, so its size is roughly a lower limit. Stiff vibrations are the harmonic ones above 1300 cm⁻¹, of the atoms around the reacting bonds alone. A slab's gap and edges are those of the whole thin slab at its k-points, surface states and underside included, so they aren't the material's own. Where a molecule has no bound empty level, its LUMO is a state of its box. The dipole is the whole cell's, and is positive where its positive end is on top. Bader's charges are from VASP's smooth valence density, in basins that critic2 found, and in tests lay up to 0.23 e from those of our DFT code (about 6% of Si's, and 10% of H's). ", "in_order": [{"state": "the surface before the step", "is": "a minimum", "lengths_Å": {"Ta112–F114": 1.91}, "bonded_neighbours_Å": {"Ta112": "F113 1.84, F116 1.89, F115 1.90, F114 1.91, O98 1.91, O104 2.29", "F114": "Ta112 1.91"}, "bader_charges_e": {"Ta112": 3.14, "F114": -0.69}, "gap_eV": {"r²SCAN+rVV10": 5.0, "HSE06-D3(BJ)": 6.3}, "band_edges_from_the_vacuum_eV": {"r²SCAN+rVV10": {"highest_filled": -8.42, "lowest_empty": -3.42}, "HSE06-D3(BJ)": {"highest_filled": -9.36, "lowest_empty": -3.06}}, "dipole_e_Å": -0.36}, {"state": "the arriving gas", "is": "a molecule of AlC₃H₉", "lengths_Å": {"C118–Al117": 1.95}, "stiff_vibrations_per_cm": [1435, 1441, 3001, 3068, 3096], "bonded_neighbours_Å": {"Al117": "C122 1.95, C118 1.95, C126 1.95", "C118": "H121 1.09, H120 1.10, H119 1.10, Al117 1.95"}, "bader_charges_e": {"Al117": 2.25, "C118": -0.64}, "homo_lumo_gap_eV": {"r²SCAN+rVV10": 5.73, "HSE06-D3(BJ)": 6.39}}, {"state": "the adsorbed complex", "is": "a minimum off the path, the lowest that was found with the gas whole, which may lie at another site", "energy_eV": -1.03, "lengths_Å": {"C118–Al117": 1.98, "Al117–O107": 2.0, "Al117–Si84": 3.32}, "stiff_vibrations_per_cm": [1457, 1473, 2968, 3045, 3063], "bonded_neighbours_Å": {"Si84": "O88 1.60, O79 1.61, O60 1.61, O107 1.66", "O107": "H111 0.98, Si84 1.66, Al117 2.00", "Al117": "C126 1.97, C122 1.97, C118 1.98, O107 2.00", "C118": "H121 1.10, H119 1.10, H120 1.10, Al117 1.98"}, "bader_charges_e": {"Si84": 3.24, "O107": -1.55, "Al117": 2.31, "C118": -0.6, "sum over the atoms from the gas": 0.04}, "gap_eV": {"r²SCAN+rVV10": 2.74, "HSE06-D3(BJ)": 3.72}, "dipole_e_Å": -0.65, "other_bonds_since_the_reactants": "O107–Al117 formed"}, {"state": "the path's start", "is": "a minimum", "energy_eV": -0.77, "lengths_Å": {"Ta112–C118": 4.1, "Al117–F114": 1.99, "C118–Al117": 1.96, "Ta112–F114": 1.97}, "stiff_vibrations_per_cm": [1439, 1441, 2996, 3065, 3079], "bonded_neighbours_Å": {"Ta112": "F113 1.84, F116 1.87, F115 1.88, F114 1.97, O98 1.91, O104 2.26", "F114": "Ta112 1.97, Al117 1.99", "Al117": "C118 1.96, C122 1.97, C126 1.99, F114 1.99", "C118": "H119 1.10, H121 1.10, H120 1.10, Al117 1.96"}, "bader_charges_e": {"Ta112": 3.14, "F114": -0.78, "Al117": 2.3, "C118": -0.65, "sum over the atoms from the gas": 0.05}, "gap_eV": {"r²SCAN+rVV10": 2.24, "HSE06-D3(BJ)": 3.23}, "dipole_e_Å": -0.67}, {"state": "saddle 1", "is": "a saddle", "lengths_Å": {"Ta112–C118": 2.9, "Al117–F114": 1.88, "C118–Al117": 2.01, "Ta112–F114": 2.03}, "angles_deg": {"Al117–C118–Ta112": 77, "F114–Ta112–C118": 68, "C118–Al117–F114": 93, "Ta112–F114–Al117": 106}, "stiff_vibrations_per_cm": [1419, 1450, 2942, 3078, 3152], "bonded_neighbours_Å": {"Ta112": "F113 1.85, F116 1.87, F115 1.89, F114 2.03, O98 1.92, O104 2.36", "F114": "Al117 1.88, Ta112 2.03", "Al117": "F114 1.88, C122 1.96, C126 1.96, C118 2.01", "C118": "H121 1.09, H119 1.09, H120 1.11, Al117 2.01"}, "bader_charges_e": {"Ta112": 3.08, "F114": -0.81, "Al117": 2.31, "C118": -0.75}, "gap_eV": {"r²SCAN+rVV10": 3.23, "HSE06-D3(BJ)": 4.16}, "dipole_e_Å": -0.2}, {"state": "intermediate 1", "is": "a minimum", "energy_eV": -0.56, "lengths_Å": {"Ta112–C118": 2.38, "Al117–F114": 1.8, "C118–Al117": 2.15, "Ta112–F114": 2.13}}, {"state": "intermediate 2", "is": "a minimum", "energy_eV": -0.76, "lengths_Å": {"Ta112–C118": 2.32, "Al117–F114": 1.79, "C118–Al117": 2.2, "Ta112–F114": 2.09}, "other_bonds_since_the_reactants": "O104–Ta112 parted"}, {"state": "saddle 2", "is": "a saddle", "lengths_Å": {"Ta112–C118": 2.24, "Al117–F114": 1.76, "C118–Al117": 2.48, "Ta112–F114": 2.16}, "angles_deg": {"Al117–C118–Ta112": 85, "F114–Ta112–C118": 76, "C118–Al117–F114": 78, "Ta112–F114–Al117": 109}, "stiff_vibrations_per_cm": [1422, 1452, 2932, 3008, 3130], "bonded_neighbours_Å": {"Ta112": "F113 1.88, F116 1.89, F115 1.91, F114 2.16, O98 1.88, C118 2.24", "F114": "Al117 1.76, Ta112 2.16", "Al117": "F114 1.76, C126 1.93, C122 1.94, C118 2.48", "C118": "H120 1.09, H121 1.10, H119 1.11, Ta112 2.24, Al117 2.48"}, "bader_charges_e": {"Ta112": 2.97, "F114": -0.83, "Al117": 2.31, "C118": -0.5}, "gap_eV": {"r²SCAN+rVV10": 4.11, "HSE06-D3(BJ)": 5.12}, "dipole_e_Å": 0.17, "other_bonds_since_the_reactants": "O104–Ta112 parted"}, {"state": "the path's end", "is": "a minimum", "energy_eV": -0.96, "lengths_Å": {"Ta112–C118": 2.16, "Al117–F114": 1.77, "C118–Al117": 3.52, "Ta112–F114": 2.19}, "stiff_vibrations_per_cm": [1407, 1426, 2976, 3081, 3126], "bonded_neighbours_Å": {"Ta112": "F115 1.87, F113 1.87, F116 1.92, F114 2.19, O98 1.93, C118 2.16", "F114": "Al117 1.77, Ta112 2.19", "Al117": "F114 1.77, C126 1.94, C122 1.94, O88 2.09", "C118": "H120 1.09, H119 1.09, H121 1.10, Ta112 2.16"}, "bader_charges_e": {"Ta112": 2.97, "F114": -0.85, "Al117": 2.34, "C118": -0.46}, "gap_eV": {"r²SCAN+rVV10": 4.07, "HSE06-D3(BJ)": 5.08}, "dipole_e_Å": -0.29, "other_bonds_since_the_reactants": "O88–Al117 formed, and O104–Ta112 parted"}, {"state": "the surface after the step", "is": "a minimum", "lengths_Å": {"Ta112–C118": 2.11}, "stiff_vibrations_per_cm": [1397, 1405, 3010, 3100, 3111], "bonded_neighbours_Å": {"Ta112": "O98 1.90, O105 2.52, F113 1.90, F115 1.90, F116 1.90, C118 2.11", "C118": "H121 1.09, H119 1.09, H120 1.10, Ta112 2.11"}, "bader_charges_e": {"Ta112": 2.93, "C118": -0.5}, "gap_eV": {"r²SCAN+rVV10": 4.71, "HSE06-D3(BJ)": 6.0}, "band_edges_from_the_vacuum_eV": {"r²SCAN+rVV10": {"highest_filled": -7.99, "lowest_empty": -3.27}, "HSE06-D3(BJ)": {"highest_filled": -8.9, "lowest_empty": -2.9}}, "dipole_e_Å": 0.03, "other_bonds_since_the_reactants": "O105–Ta112 formed, and O104–Ta112 parted"}, {"state": "the leaving gas", "is": "a molecule of AlC₂H₆F", "lengths_Å": {"Al117–F114": 1.66}, "bonded_neighbours_Å": {"F114": "Al117 1.66", "Al117": "F114 1.66, C126 1.94, C122 1.94"}, "bader_charges_e": {"F114": -0.86, "Al117": 2.31}, "homo_lumo_gap_eV": {"r²SCAN+rVV10": 6.14, "HSE06-D3(BJ)": 6.68}}]}, "structures": {"about": "Positions in Å of the reacting groups and the atoms that hold them, with the vacuum along +z. The slab is periodic in its plane, so two bonded atoms may be printed a cell apart. The minima and saddles are r²SCAN+rVV10's.", "the path's start": "O88 0.92 6.81 12.80; O98 1.69 11.20 13.84; O104 4.61 11.35 14.07; Ta112 2.78 11.43 15.39; F113 1.39 11.51 16.59; F114 3.01 9.47 15.37; F115 2.99 13.29 15.17; F116 4.12 11.37 16.70; Al117 2.17 7.93 16.30; C118 2.67 8.39 18.14; H119 3.75 8.33 18.32; H120 2.19 7.70 18.85; H121 2.35 9.39 18.42; C122 0.31 8.26 15.74; H123 -0.16 9.04 16.35; H124 -0.29 7.35 15.88; H125 0.19 8.54 14.69; C126 3.19 6.43 15.48; H127 3.04 6.23 14.42; H128 4.27 6.42 15.70; H129 2.82 5.53 15.99", "saddle 1": "O88 0.93 6.83 12.82; O98 1.60 11.26 13.84; O104 4.57 11.42 14.09; Ta112 2.63 11.49 15.44; F113 1.18 12.20 16.35; F114 3.03 9.55 15.03; F115 3.07 13.29 15.06; F116 4.04 11.42 16.67; Al117 1.83 8.55 16.08; C118 2.05 9.75 17.68; H119 3.02 9.54 18.13; H120 1.29 9.16 18.22; H121 1.78 10.77 17.94; C122 0.02 8.67 15.35; H123 -0.52 9.56 15.70; H124 -0.56 7.80 15.69; H125 -0.05 8.67 14.26; C126 2.84 6.87 16.16; H127 2.86 6.38 15.18; H128 3.87 7.00 16.50; H129 2.38 6.14 16.84", "saddle 2": "O88 0.94 6.94 12.87; O98 1.36 11.19 13.82; O104 4.89 11.38 14.09; Ta112 1.86 11.18 15.63; F113 0.31 12.11 16.15; F114 2.19 9.15 15.00; F115 2.60 12.95 15.63; F116 3.54 10.80 16.41; Al117 0.98 8.10 15.72; C118 1.11 9.97 17.36; H119 1.56 9.00 17.65; H120 0.03 9.95 17.51; H121 1.51 10.63 18.14; C122 -0.84 8.61 15.27; H123 -1.52 8.26 16.05; H124 -1.19 8.18 14.33; H125 -0.99 9.69 15.18; C126 1.77 6.48 16.38; H127 2.10 5.87 15.53; H128 2.66 6.65 17.01; H129 1.07 5.87 16.95", "the path's end": "O88 0.85 7.04 12.95; O98 1.39 11.33 13.79; O104 4.99 11.31 14.04; Ta112 1.26 11.13 15.70; F113 -0.61 11.02 15.69; F114 1.48 9.10 14.92; F115 1.16 12.91 16.30; F116 3.17 11.28 15.92; Al117 0.90 7.44 15.01; C118 1.30 9.91 17.48; H119 2.21 9.31 17.58; H120 0.43 9.26 17.61; H121 1.29 10.65 18.29; C122 -0.95 7.57 15.58; H123 -1.19 6.76 16.29; H124 -1.70 7.52 14.79; H125 -1.13 8.52 16.10; C126 2.35 6.29 15.58; H127 3.32 6.65 15.22; H128 2.42 6.24 16.67; H129 2.23 5.27 15.22"}, "notes_on_the_results": {"doubts": ["Another proposed path, which might be lower, came to nothing in DFT. The path has a hump, at which no saddle was found.", "One of the potential's lowest adsorbed complexes reacted as DFT relaxed it, by this step or another, so there may be a way with no barrier, or a deeper well before the saddle."]}, "run_times": ["search for the lowest product with the learned potential PET-MAD and D3(BJ), 2 runs (118 to 129 atoms): 479 to 775 s each on 16 vCPUs (AMD EPYC).", "first guesses at the step's saddles with the learned potential PET-MAD and D3(BJ), 2 runs (118 to 129 atoms): 335 to 509 s each on 16 vCPUs (AMD EPYC, Intel Xeon).", "relaxations with a learned potential, and not DFT, 3 runs (116 to 129 atoms): 37 to 61 s each on one shared H100.", "checks of the proposed structures with the learned potential PET-MAD and D3(BJ), 3 runs (118 to 129 atoms): 32 to 451 s each on 8 vCPUs (AMD EPYC, Intel Xeon).", "search for the step's paths with the learned potential PET-MAD and D3(BJ) (129 atoms): 7,443 s on 16 vCPUs (AMD EPYC).", "searches for saddles and their ends with a learned potential, and not DFT, 3 runs (129 atoms): 36 to 523 s each on one shared H100.", "single points of a molecule or a capped cluster in HSE06-D3(BJ), ωB97M-V, r²SCAN+rVV10, in a triple-zeta basis, in PySCF, 2 runs (10 to 13 atoms): 37 to 136 s each on 8 vCPUs (AMD EPYC, Intel Xeon)."]}